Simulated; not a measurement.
{"formula": "NaPbIF2", "space_group": "Cmcm", "property": "refractive index and optical absorption", "method": {"name": "r²SCAN by independent particles, moved to HSE06's gap, without excitons, local fields, phonons or spin–orbit coupling", "program": "dft", "known_error": "In our tests on 54 crystals with direct gaps over 1.2 eV, it missed the refractive index measured below the gap by 3% on average, while Abbe numbers were about a quarter too high, and absorption near the edge was often only half the measured."}, "notes": ["If p, d or f levels of Pb and I form a band edge, spin–orbit coupling mixes them, which can brighten a weak or forbidden transition, though not one that parity forbids.", "The onsets share the error of HSE06's gap. In our tests on ten halides of Tl or Pb, HSE06 without spin–orbit coupling missed the measured gap by 0.3 eV on average, either way.", "In our tests on five halides of Tl or Pb, HSE06's gap with the coupling was 0.4 to 1.0 eV narrower than the measured one.", "Coordinates of k are in the reciprocal axes of the conventional cell.", "The remaining notes are on the crystal's structure and ground state.", "Without spin–orbit coupling, the gap in r²SCAN of a halide of Tl or Pb is typically about 10% too narrow.", "With spin–orbit coupling a gap in r²SCAN is usually too narrow, so it needn't be nearer the real one than the gap without."], "caution": "Some of these results are doubtful; see the notes after them.", "values": {"refractive_index_at_long_wavelengths": 1.99, "electronic_permittivity": 3.96, "refractive_index_at_589_nm": 2.06, "refractive_index_at_589_nm_by_polarisation": {"along a": 2.11, "along b": 1.99, "along c": 2.08}, "birefringence_at_long_wavelengths": 0.097, "birefringence_at_589_nm": 0.122, "abbe_number": 19, "onset_of_direct_absorption_at_1_per_μm_eV": 4.33, "onset_above_band_gap_eV": 0.63, "onset_of_direct_absorption_at_10_per_μm_eV": 4.6, "direct_absorption_at_589_nm_per_μm": 0, "efficiency_of_an_ideal_solar_cell_0.5_μm_thick_by_direct_absorption_percent": 0.0}, "structure": {"cell": {"a": 5.915, "b": 13.029, "c": 5.814}, "sites": [["Na", "4c", 0, 0.0685, 0.25], ["Pb", "4c", 0, 0.3984, 0.25], ["I", "4c", 0, 0.756, 0.25], ["F", "8e", 0.2604, 0, 0]], "relaxed_in": "r²SCAN", "starting_structure": "a calculated one from the Open Quantum Materials Database"}, "ground_state": {"method": "r²SCAN", "program": "dft", "energy_above_hull_meV_per_atom": 0, "magnetic_order": "none"}, "notes_on_the_results": {"notes": ["Every transition is moved up by 0.50 eV, which makes the least direct gap 4.09 eV, as in HSE06. The band gap in HSE06 is 3.70 eV, and without phonons nothing is absorbed between the two.", "The transition across r²SCAN's least direct gap, at the zone-boundary point k = (0, 1, 0), is forbidden or nearly so: its Kane energy 2|p|²/m is under 0.01 eV. The first transition at that point whose mean Kane energy is 1 eV or more lies 1.17 eV higher.", "The polarisations' onsets lie close together: their spread, from where one reaches 1 per μm to where all do, is 0.01 eV.", "Up to 11 eV, the mean ε₂, smoothed by 0.1 eV, has peaks of 7.5 at 5.9 eV, 4.1 at 8.7 eV and 3.1 at 10.2 eV.", "Spin–orbit coupling, which is left out, narrows the least direct gap by 0.72 eV, and may move the onsets by as much."]}, "run_times": {"this_property": ["HSE06 single point with band energies (10 atoms, 36 k-points, bands at 2 k-points): 20 s on 16 vCPUs (Intel Xeon).", "r²SCAN single point with independent-particle optics (10 atoms, 96 k-points, 48-point k-mesh for the optics, 97 bands, k·p interpolation between the k-points): 87 s on 4 vCPUs (Intel Xeon).", "r²SCAN single point with independent-particle optics (10 atoms, 96 k-points, 1 k-point for the optics, 22 empty bands): 23 s on 4 vCPUs (Intel Xeon).", "Together these used 13 vCPU-minutes."]}}